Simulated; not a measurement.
{"formula": "KSrNpO4", "space_group": "I4mm", "property": "orbital make-up of the electronic states", "method": {"name": "r²SCAN+U (U = 1 eV on Np), with Löwdin's projections of the states", "program": "dft", "known_error": "We haven't tested it with a U on an f shell, and without a U another choice of orbitals often changes a share by 10 to 60% of itself, and typically moves a centre by 0.1 eV, or by 0.3 for an early metal's d and 0.7 for a metal's p."}, "notes": ["The DFT code projects the states on free atoms' orbitals, made orthogonal by Löwdin's method, and our own script averages over energy, so counts and shares are approximate.", "A shell's centre is the mean energy of the middle 80% of its filled states, over all its element's atoms, and its marks are the means around their 10% and 90% points. Its count includes its share of the bonds, so a formally empty shell has one too.", "What a shell has below the lowest energy that is counted, as in the 2s bands of N, O and F, is left out, so its count can be short.", "Energies are from the valence-band top, and states are counted down to −12 eV, or −17 for K 3p. A shell may have gaps between its marks, so its centre is a mean and needn't be a level. Weight in a distant band can pull a mark far out, and the centre too.", "The U lowers the filled states of the shell that it acts on and raises the empty ones, so these figures depend on its size.", "In reality the 5f states of Np are much changed by spin–orbit coupling and by correlation, which are left out, so their figures are only a rough guide.", "The shares of the highest filled and the lowest empty state are means over any states that are degenerate with them. Those within 0.3 eV can differ, since a flatter band nearby can outweigh that state.", "The rest of the states lies in shells that aren't named, such as most elements' outer s, or in no orbital, as between the atoms. Most metals' empty p shells aren't projected on, so their neighbours' counts and shares take in part of that weight.", "The empty d shell of Sr is projected on for the shares, and not for the counts.", "The d shells of Sr and Np are wide enough to take in part of the neighbours' states, so their weight in the filled states can be too high.", "The remaining notes are on the crystal's structure and ground state.", "The ground state's moments on neptunium are the spins alone, without the orbital moments that spin–orbit coupling brings. The real moments on neptunium, and their order, may be quite different, or they may vanish.", "With spin–orbit coupling a gap in r²SCAN+U is usually too narrow, so it needn't be nearer the real one than the gap without.", "r²SCAN+U can choose the wrong magnetic order, or give one to a crystal that really has none."], "caution": "The crystal's structure or ground state is in some doubt; see the notes after the results.", "values": {"filled_shells": {"K 3p": {"electrons_per_atom": 5.9, "centre_eV": -13.45, "lower_mark_eV": -13.5, "upper_mark_eV": -13.3}, "Np 6d": {"electrons_per_atom": 1.6, "centre_eV": -4.1, "lower_mark_eV": -4.7, "upper_mark_eV": -3.1}, "Np 5f": {"electrons_per_atom": 3.7, "centre_eV": -1.67, "lower_mark_eV": -3.5, "upper_mark_eV": 0.0}, "O 2p": {"electrons_per_atom": 4.8, "centre_eV": -3.07, "lower_mark_eV": -4.4, "upper_mark_eV": -1.7}}, "shares_within_0.3_eV_of_the_valence_band_top_percent": {"Np 5f": 77, "O 2p": 19, "Sr 4d": 1, "Np 6d": 1, "the rest": 2}, "shares_within_0.3_eV_of_the_conduction_band_bottom_percent": {"Np 5f": 89, "O 2p": 7, "Sr 4d": 2, "Np 6d": 1, "the rest": 2}, "shares_of_the_highest_filled_state_percent": {"Np 5f": 74, "O 2p": 22, "Sr 4d": 1, "the rest": 3}, "shares_of_the_lowest_empty_state_percent": {"Np 5f": 96, "O 2p": 2, "Sr 4d": 1, "the rest": 1}}, "structure": {"cell": {"a": 4.393, "c": 12.597}, "sites": [["K", "2a", 0, 0, 0], ["Sr", "2a", 0, 0, 0.2873], ["Np", "2a", 0, 0, 0.6423], ["O", "2a", 0, 0, 0.4819], ["O", "2a", 0, 0, 0.801], ["O", "4b", 0, 0.5, 0.158]], "relaxed_in": "r²SCAN+U (U = 1 eV on Np)", "starting_structure": "a calculated one from the Alexandria database"}, "ground_state": {"method": "r²SCAN+U", "program": "dft", "energy_above_hull_meV_per_atom": 52, "magnetic_order": "antiferromagnetic"}, "notes_on_the_results": {"notes": ["The highest energy at which K 3p holds most of the states is −13.24 eV, and the next band begins 8.25 eV above that.", "The remaining notes are on the crystal's structure and ground state.", "An order of the f orbitals strains the crystal by up to 0.2% and shifts atoms by up to 0.09 Å, which is averaged out in the structure that is given.", "The electrons with a U may settle in several states, and this is the lowest that a search found in this cell."]}, "run_times": {"this_property": ["r²SCAN+U single point with density of states, 2 runs (14 atoms, 100 k-points, 900-point k-mesh for the density of states, spin-polarised): 44 to 77 s each on 16 vCPUs.", "Of these, the runs added for the analysis of the shells (methods run: r²SCAN+U) used 12 vCPU-minutes.", "Of these, the runs added for the analysis of the band edges (methods run: r²SCAN+U) used 21 vCPU-minutes.", "A calculation may also rest on runs that weren't added for it."]}}